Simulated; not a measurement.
{"formula": "NiP2", "space_group": "C2/c", "property": "relaxed structure and ground state", "method": {"name": "r²SCAN-L", "program": "VASP 6.6.1", "in_general": "The crystal is relaxed with density functional theory in VASP, a plane-wave PAW code, using r²SCAN-L, a meta-GGA functional that takes the density's Laplacian in place of the orbitals' kinetic energy, with spin. DFT starts from a learned potential's guess (PET-MAD or PET-OMat) where that lies near the starting structure, and from the starting structure too where the guess goes far. A few collinear magnetic orders are tried wherever a moment survives, and the relaxation keeps the starting symmetry unless such an order lowers it. All this is at 0 K, for perfectly ordered crystals, without zero-point energy, spin–orbit coupling, a Hubbard U or long-range dispersion forces. VASP gives the energies, forces and stresses, and our own optimiser moves the atoms and the cell, with the stress corrected for the finite cutoff. With moments it converges badly in VASP at these settings. In our tests on 16 small magnets a tenth of its runs failed, and only four crystals had a result after four or more hours on 16 CPUs. Four elements that it doesn't take here converged in it to energies that seem too low by over 0.1 eV per atom, and a compound could do the same.", "caveats": ["In our tests this functional took one or more elements, which it isn't run on, to energies that seem too low by over 0.1 eV per atom. A compound could do the same."]}, "values": {"volume_Å3_per_atom": 14.9, "density_g_per_cm3": 4.48, "formation_energy_eV_per_atom": -0.375, "band_gap_eV": 0.47, "least_direct_gap_eV": 0.52, "magnetic_order": "none"}, "structure": {"cell": {"a": 6.527, "b": 5.6, "c": 5.619, "beta": 119.47}, "sites": [["Ni", "4c", 0.25, 0.25, 0], ["P", "8f", 0.1943, 0.1157, 0.333]], "relaxed_in": "r²SCAN-L", "starting_structure": "a measured one from the Crystallography Open Database", "before_relaxation": {"space_group": "C2/c", "cell": {"a": 6.352, "b": 5.604, "c": 5.621, "beta": 119.62}, "sites": [["Ni", "4c", 0.25, 0.25, 0], ["P", "8f", 0.1995, 0.1153, 0.3361]]}}, "measured": ["Measured at an unlisted temperature: a = 6.352 Å, b = 5.604 Å, c = 5.621 Å and β = 119.62° (Kristallografiya 45, 974, 2000; COD 1526196). The relaxed volume is 2.8% larger. In the measured cell, the relaxed fractional coordinates put every atom within 0.03 Å of its measured place."], "notes_on_the_results": {"notes": ["Relaxed NiP₂: space group C2/c, 6 atoms in the primitive cell, 14.90 Å³ per atom, 4.48 g/cm³", "Neighbours: Ni has 4 P at 2.21 Å [NiP₄ square]. P has 2 Ni at 2.21 Å and 2 P at 2.23 Å. The shortest Ni–Ni distance is 3.09 Å.", "Formation energy: −0.375 eV per atom, from ferromagnetic fcc Ni (space group Fm-3m) and black P (space group Cmce; measured enthalpies usually start from red P or else from white P, which lies higher).", "Magnetism: no moments survive from a start with parallel spins.", "Band gap (r²SCAN-L): 0.47 eV, indirect, from a point near k = (0.47, 0.18, −0.45) to a point near k = (0.5, 0.02, −0.63). At their nearest, the two edges' k-points lie 0.28 Å⁻¹ apart. The least direct gap is 0.52 eV, at a point near k = (0.51, 0, −0.6). Here k is in the reciprocal axes of the conventional cell."]}, "run_times": {"this_calculation": ["VASP, r²SCAN-L single point, 3 runs (6 atoms): from 67 s (60 k-points, spin-polarised, light settings) to 3.0 min (256 k-points) on 4 vCPUs (Intel Xeon), summing to 6.5 min.", "The learned potential PET-OMat, finite-difference Hessian to precondition DFT's relaxation (6 atoms): 5 s on 4 vCPUs (AMD EPYC).", "VASP, r²SCAN-L relaxation (6 atoms, 120 k-points, 4 steps): 2.6 min on 16 vCPUs (Intel Xeon).", "VASP, r²SCAN-L single point with band energies (6 atoms, 216 k-points, bands at 451 k-points): 3.1 min on 16 vCPUs (Intel Xeon).", "Together these used 2.0 vCPU-hours."]}}